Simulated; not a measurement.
{"formula": "BaPdTeO6", "space_group": "P312", "property": "point defect", "of": {"defect": "interstitial O"}, "method": {"name": "r²SCAN supercell at one k-point, searched from several starting structures in PBEsol, relaxed in VASP, given its energies by single points in our DFT code, corrected for its size, and set against HSE06's band edges", "program": "VASP 6.6.1 for the supercells' structures, with our DFT code for their energies, our DFT code for the band edges and the permittivity, and pydefect 0.10.1 for the correction", "known_error": "This sort of defect wasn't checked systematically, but donors' levels deeper than 0.1 eV were 0.4 eV from measured ones on average, and anion vacancies' 0.6 eV; formation energies were 0.5 eV off for Schottky and Frenkel pairs, nearly all in halides, and a like calculation of neutral oxygen vacancies was 0.8 eV off. All those tests but the oxygen vacancies' had VASP's energies for the supercells, and not our DFT code's. The cells weren't relaxed again in our DFT code, which would usually change the energies only slightly. A capture's relaxation and emission peak are more sensitive to that."}, "notes": ["Charges from +2 to −2 were calculated, in a supercell of 72 atoms whose images lie 10.4 Å apart. There, at one mean-value k-point, away from Γ, VASP relaxed 20 defect structures with PBEsol, and then, with r²SCAN, the best at each charge that the defect held. A relaxation stops, often at its first step in the second functional, once it is predicted to gain under 4 meV more in the first or 8 meV in the second, and that gain is counted. One that runs out of steps may have up to 50 meV left. The size correction (after Kumagai and Oba) uses a static permittivity of 7.7 to 11.4 by axis.", "Each charge's spin was chosen at a k-point that splits degenerate levels, and in PBEsol unless another came close there, so a higher one may be the true one. Only its likeliest places were calculated, so a lower one may have been missed. Only the nearest neighbours are listed, so longer bonds may be left out. In such a compound of Pd, HSE06's gap may be too wide as well as too narrow, and the levels' depths err with it. The edges' error also passes into the formation energies of charged states, and of those with a shallow or localised carrier.", "The remaining notes are on the crystal's structure and ground state.", "In our tests on compounds of Rh, Ir, Pd, Pt or Au with oxygen or a halogen, the gap in r²SCAN was typically 30 to 50% narrower than HSE06's, which may itself be too wide."], "caution": "Some of these results are doubtful; see the notes after them.", "structure": {"cell": {"a": 5.22, "c": 5.841}, "sites": [["Ba", "1a", 0, 0, 0], ["Pd", "1d", "1/3", "2/3", 0.5], ["Te", "1f", "2/3", "1/3", 0.5], ["O", "6l", 0.3798, 0.0095, 0.6873]], "relaxed_in": "r²SCAN", "starting_structure": "a calculated one from the Alexandria database"}, "values": {"host_band_gap_eV": 3.32, "stable_charges": [1, 0], "transition_levels": [{"charges": "+1/0", "above_valence_band_eV": 1.11, "below_conduction_band_eV": 2.21}], "formation_energy_with_fermi_level_at_valence_band_top_eV": {"+1": 0.9, "0": 2.01, "-1": 6.26, "-2": 9.48}, "formation_energy_with_fermi_level_in_mid_gap_eV": 2.01, "growth_for_these_energies": {"chemical_potentials_from_elements_at_0_K_eV": {"O": -0.74}, "in_equilibrium_with": ["solid BaTeO₄ from the Materials Project", "solid PdO from the Materials Project"]}, "unpaired_electrons": {"+1": 1, "0": 0}, "capture_of_a_carrier": {"charge_before": 1, "captures": "electron", "zero_phonon_line_eV": 2.21, "relaxation_energy_eV": 0.85, "mean_phonon_energy_meV": 66, "huang_rhys_factor": 12.9, "classical_barrier_to_nonradiative_capture_eV": 0.54, "emission_peak_if_radiative_eV": 1.35, "emission_width_at_300_K_eV": 0.61}}, "ground_state": {"method": "r²SCAN", "program": "our DFT code", "energy_above_hull_meV_per_atom": 0, "magnetic_order": "none"}, "notes_on_the_results": {"notes": ["Aligned by the mean electrostatic potential, HSE06's valence-band top lies 0.96 eV below r²SCAN's, and its conduction-band bottom 0.40 eV above r²SCAN's, whose gap is 1.97 eV with the supercell's settings. These values leave out spin–orbit coupling, which narrows the ground state's gap by 0.05 eV. Unless it is said below, a deep level stays put while those edges move, so its depth changes by that edge's shift.", "The formation energies and levels are from single points in our DFT code with r²SCAN, at the same k-point, on the structures that VASP relaxed: the perfect cell's and the defect's at charges of +2, +1, 0, −1 and −2. The elements' energies are our DFT code's too, as the chemical potentials are. The structures, the spins, the orbitals that decide which states count and the relaxation that follows a capture are VASP's. So are r²SCAN's own gap and band edges above, and the energy by which the perfect crystal traps a carrier, which therefore compares only roughly with the energies here.", "No negative state was found to be stable in the gap (though the crossing (0/−2) lies only 0.42 eV inside the conduction band).", "At a charge of 0, it has 1 O at 1.44 Å, and one O atom has moved 0.8 Å away from it. At a charge of +1, with one unpaired electron and 74% of the atoms' spin on two O, it has 1 O at 1.35 Å, and one O atom has moved 0.9 Å away from it.", "By these energies the crystal can't form from O₂ at 1000 K and 1 bar (−1.10 eV for O), so the growth that needs the least of that gas is taken, whether or not it is the best. From its element at 0 K, whatever else that would form, it costs 0.74 eV less.", "At a charge of +1 the defect can capture an electron from the conduction-band bottom, which frees 2.21 eV. The atoms then move, by 3.6 amu^½ Å in mass-weighted distance, and give 0.85 eV to phonons, so the emission peaks at 1.35 eV. Of that relaxation, 0.25 eV is the correction for the cell's size, mostly for the ions' polarisation beyond it. The motion and its forces are only those within the cell. By the forces that set off that motion, the phonons' mean energy is 66 meV, and so the Huang–Rhys factor is 13. That makes the band 0.56 eV wide at half its height in the cold, and 0.61 eV at 300 K. The two states' parabolas cross 0.54 eV up, which is the classical barrier to capture without light. Any error in HSE06's gap passes into these energies. Stiff modes rule the phonons' mean energy, so the Huang–Rhys factor is a lower bound. The electron is taken from its band's edge, though by this method it first traps itself in this crystal, by 0.69 eV, which would lower the zero-phonon line by as much. In our tests in GaN, this method's emission peaks were 0.15 to 0.9 eV too low.", "With the Fermi level at the valence-band top, the formation energy is 2.29 eV at a charge of +2. By these runs that charge is never stable, and in a larger cell the defect may not keep it."]}, "run_times": {"this_property": ["Our DFT code, r²SCAN single point (9 atoms, 81 k-points): 12 s on 4 vCPUs (Intel Xeon).", "Our DFT code, HSE06 single point with band energies (9 atoms, 81 k-points, bands at 1 k-point): 19 s on 16 vCPUs (AMD EPYC).", "Our DFT code, r²SCAN single point with band energies (9 atoms, 180 k-points, bands at 4 k-points): 16 s on 4 vCPUs (Intel Xeon).", "Our DFT code, r²SCAN DFPT Γ-point phonons, permittivity and Born charges with their ground state (9 atoms, 5×5×5 k-mesh, further k-points of its own for the field's response): 25 s on 16 vCPUs (AMD EPYC).", "pydefect, finite-size charge corrections, 18 runs: 2 s each on 4 vCPUs (Intel Xeon), summing to 36 s.", "Our DFT code, r²SCAN single point, 6 runs (1 k-point): from 24 s (73 atoms) to 43 s (73 atoms, spin-polarised, charged cell) on 4 vCPUs (Intel Xeon), summing to 3.3 min.", "Its runs, timed or not, include those on the perfect crystal, and any on an element, but not those behind its hull of competing phases."]}}